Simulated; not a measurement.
{"formula": "SrCuSbTe3", "space_group": "P2_1/m", "property": "refractive index and optical absorption", "method": {"name": "r²SCAN+rVV10 by independent particles, moved to HSE06's gap, without excitons, local fields, phonons or spin–orbit coupling", "program": "dft", "known_error": "In our tests on 54 crystals with direct gaps over 1.2 eV, it missed the refractive index measured below the gap by 3% on average, while Abbe numbers were about a quarter too high, and absorption near the edge was often only half the measured."}, "notes": ["If p, d or f levels of Sb and Te form a band edge, spin–orbit coupling mixes them, which can brighten a weak or forbidden transition, though not one that parity forbids, and can shrink the spread between polarisations.", "The onsets share the error of HSE06's gap. In our tests on 80 compounds of Cu or Ag, HSE06 missed the measured gap by 0.35 eV on average, and was usually too narrow.", "Coordinates of k are in the reciprocal axes of the conventional cell.", "The remaining notes are on the crystal's structure and ground state.", "r²SCAN+rVV10 puts Cu's and Ag's filled d levels too high, so such a compound's gap is typically 0.6 to 1.1 eV too narrow, and can close.", "With spin–orbit coupling a gap in r²SCAN+rVV10 is usually too narrow, so it needn't be nearer the real one than the gap without."], "caution": "Some of these results are doubtful; see the notes after them.", "values": {"refractive_index_at_long_wavelengths": 3.55, "electronic_permittivity": 12.6, "refractive_index_at_589_nm": 4.64, "refractive_index_at_589_nm_by_polarisation": {"at 26° from a": 4.24, "along b": 4.49, "at 38° from c": 5.16}, "birefringence_at_long_wavelengths": 0.206, "birefringence_at_589_nm": 0.917, "abbe_number": null, "onset_of_direct_absorption_at_1_per_μm_eV": 1.53, "onset_above_band_gap_eV": 0.46, "onset_of_direct_absorption_at_10_per_μm_eV": 2.04, "direct_absorption_at_589_nm_per_μm": 12, "efficiency_of_an_ideal_solar_cell_0.5_μm_thick_by_direct_absorption_percent": 20.0}, "structure": {"cell": {"a": 9.194, "b": 4.318, "c": 9.451, "beta": 102.59}, "sites": [["Sr", "2e", 0.1722, 0.25, 0.2491], ["Cu", "2e", 0.0653, 0.25, 0.5685], ["Sb", "2e", 0.663, 0.25, 0.1492], ["Te", "2e", 0.1105, 0.25, 0.8706], ["Te", "2e", 0.5654, 0.25, 0.8215], ["Te", "2e", 0.7765, 0.25, 0.4783]], "relaxed_in": "r²SCAN+rVV10", "starting_structure": "a calculated one from the Alexandria database"}, "ground_state": {"method": "r²SCAN+rVV10", "program": "dft", "energy_above_hull_meV_per_atom": 60, "magnetic_order": "none"}, "notes_on_the_results": {"notes": ["Every transition is moved up by 0.48 eV, which makes the least direct gap 1.12 eV, as in HSE06. The band gap in HSE06 is 1.07 eV, and without phonons nothing is absorbed between the two.", "The transition across r²SCAN+rVV10's least direct gap, at the zone-boundary point k = (0.5, 0, 0), is forbidden or nearly so: its Kane energy 2|p|²/m is under 0.01 eV. The first transition at that point whose mean Kane energy is 1 eV or more lies 1.21 eV higher.", "Direct absorption that is under 1 per μm, but can still matter in a thick piece, begins at the least direct gap of 1.12 eV.", "Some polarisation reaches 1 per μm at 1.50 eV, and at 1.70 eV all of them do, a spread of 0.20 eV. The first polarisation lies nearly perpendicular to the bc plane and the last at 13° from c, 86° apart.", "Up to 8 eV, the mean ε₂, smoothed by 0.1 eV, has a peak of 21 at 3.0 eV.", "Light of 589 nm lies above the direct gap, so the index there is the real part of a complex one, which we haven't tested and which can change fast with the wavelength. The mean index rises by 0.2766 from 656 to 486 nm, for an Abbe number of 13.2, which doesn't count, since the crystal absorbs at or near those wavelengths.", "Sunlight (AM1.5G) offers 45.0 mA/cm² above the band gap of 1.07 eV, of which a film 500 nm thick on a mirror, with no reflection at its front, absorbs 28.5 by direct transitions. With only the radiative loss of a perfect absorber with that gap, a film's efficiency would be 20.0%.", "Spin–orbit coupling, which is left out, narrows the least direct gap by 0.21 eV, and may move the onsets by as much."]}, "run_times": {"this_property": ["HSE06 single point with band energies (12 atoms, 48 k-points, bands at 5 k-points): 40 s on 16 vCPUs (AMD EPYC).", "HSE06 single point (12 atoms, 48 k-points): 28 s on 16 vCPUs (AMD EPYC).", "r²SCAN+rVV10 single point with independent-particle optics (12 atoms, 90 k-points, 45-point k-mesh for the optics, 167 bands, k·p interpolation between the k-points): 41 s on 16 vCPUs (AMD EPYC).", "r²SCAN+rVV10 single point with independent-particle optics (12 atoms, 90 k-points, 1 k-point for the optics, 30 empty bands): 21 s on 16 vCPUs (AMD EPYC).", "Together these used 35 vCPU-minutes."]}}